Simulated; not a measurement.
{"formula": "Ba2AgZn4Al3", "space_group": "P-4m2", "property": "Bader charges", "method": {"name": "r²SCAN, with Bader's analysis of the density", "program": "our DFT code", "known_error": "In our tests on over 100 crystals, our DFT code's and VASP's mean charges of an element differed by 0.01 e in the median, and by about 0.3 e at most, in perchlorates, where our DFT code's match a calculation with all the electrons."}, "notes": ["Sites are numbered by element in the order of the structure's list, and are given only where an element's atoms differ by 0.05 e or more.", "A Bader charge is not an oxidation state: in a salt it's usually smaller, and in an alloy it also counts how the atoms share the space.", "Our own script averages the atoms' charges, and gives any maximum of the density on a bond between two like atoms of a non-metal or metalloid to those atoms.", "Electrons between the atoms, as in an electride, count as an atom's unless the density has a maximum there."], "values": {"mean_charges_e": {"Ba": 1.2, "Ag": -0.48, "Zn": -0.7, "Al": 0.3}, "charges_of_unlike_sites_e": {"Zn1": -0.74, "Zn2": -0.75, "Zn3": -0.66, "Al1": 0.36, "Al2": 0.26}, "mean_basin_volumes_Å3": {"Ba": 26.6, "Ag": 23.7, "Zn": 23.0, "Al": 19.5}}, "structure": {"cell": {"a": 4.598, "c": 10.76}, "sites": [["Ba", "2g", 0, 0.5, 0.2517], ["Ag", "1a", 0, 0, 0], ["Zn", "1c", 0.5, 0.5, 0.5], ["Zn", "1d", 0, 0, 0.5], ["Zn", "2g", 0, 0.5, 0.8739], ["Al", "1b", 0.5, 0.5, 0], ["Al", "2g", 0, 0.5, 0.6236]], "relaxed_in": "r²SCAN", "starting_structure": "a calculated one from the Alexandria database"}, "ground_state": {"method": "r²SCAN", "program": "our DFT code", "energy_above_hull_meV_per_atom": 59, "magnetic_order": "none"}, "run_times": {"this_property": ["Our DFT code, r²SCAN single point with Bader charges (10 atoms, 384 k-points): 35 s on 4 vCPUs (AMD EPYC)."]}}